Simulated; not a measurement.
{"formula": "La2Pd5Zn", "space_group": "I4mm", "property": "optical response and colour of a metal", "method": {"name": "r²SCAN", "program": "dft", "known_error": "In our tests on 21 metals, its reflectance near 633 nm missed the measured one by 4 percentage points in the median, but by 19 to 28 in copper, TiN and AuAl₂, and in an earlier test by 38 in VN."}, "notes": ["The spectrum is that of independent particles, without local fields or spin–orbit coupling. The free electrons' damping isn't calculated, but taken as 0.1 eV. The transitions between bands are smeared by 0.1 eV, and their lifetimes, which would smooth peaks and dips, are left out.", "A reflectance is a flat surface's at normal incidence, and the colour is that of its mirror reflection in daylight. They and ε are means over polarisations. The film is free-standing and has that mean ε, and the sunlight is AM1.5G. The sphere is far smaller than the wavelength, and a value for a range is a mean over photon energy.", "r²SCAN misplaces the f levels of La, so the transitions from or to them are unreliable.", "The lowest plasmon is taken as the first energy at which ε₁ rises through zero with an ε₂ under 2, or under 5 if that zero is sharp. The strongest peak of energy loss can lie far higher. Over 8 eV ε₁ often grazes zero, so the plasmon can be many eV wide, and another zero could have counted. Its energy hasn't been tested against measurement."], "values": {"unscreened_plasma_energy_of_free_electrons_eV": 2.6, "polarisation_of_plasmon_and_onset": "none, as they are those of the mean ε", "lowest_plasmon_eV": 11.22, "interband_onset_eV": null, "reflectance_percent": {"450 nm": 41, "550 nm": 46, "633 nm": 50, "650 nm": 51}, "permittivity_at_633_nm": {"ε1": -0.74, "ε2": 16}, "interband_ε2": {"0.5 eV": 39, "0.75 eV": 37, "1 eV": 34, "1.25 eV": 33, "1.5 eV": 24, "2 eV": 15, "3 eV": 12, "5 eV": 9.1}, "plasmonic_quality_−ε1/ε2_at_633_nm": 0.05, "colour_CIELAB": {"L*": 74, "a*": 2, "b*": 6, "C*": 6}, "sunlight_absorbed_by_an_opaque_piece_percent": 47, "daylight_through_a_10_nm_film_percent": 33, "width_of_hyperbolic_range_eV": 0.0, "absorption_of_a_small_sphere_in_water_um2_per_um3": {"400 to 700 nm": 17, "700 to 1350 nm": 5.6}, "mean_interband_ε2_from_800_to_2500_nm": 33}, "structure": {"cell": {"a": 6.228, "c": 8.319}, "sites": [["La", "4b", 0, 0.5, 0], ["Pd", "2a", 0, 0, 0.0109], ["Pd", "8c", 0.2217, 0.2217, 0.2562], ["Zn", "2a", 0, 0, 0.706]], "relaxed_in": "r²SCAN", "starting_structure": "a calculated one from the Alexandria database"}, "ground_state": {"method": "r²SCAN", "program": "dft", "energy_above_hull_meV_per_atom": 100, "magnetic_order": "none"}, "notes_on_the_results": {"notes": ["The mean ε₁ first rises through zero at 0.56 eV, but with an ε₂ of 40 that is too damped to count as a plasmon. The lowest zero that is sharp, or has little loss, is the plasmon at 11.22 eV.", "The mean ε₂ of the transitions between bands is already over 1 at 0.3 eV, the lowest energy that is looked at, so no onset is given. A clear window, in which it stays under 1 just above the plasmon, is looked for only where the plasmon lies under 5 eV.", "At 633 nm, by axis, ε is −1.7 + 17i across c and 1.2 + 13i along c. Depending on the polarisation, it reflects 53% across c and 45% along c, a contrast of 8 points.", "The absorption of a small sphere of it in water has no strong, clear peak between 0.5 and 5 eV, but rises to 58 μm² per μm³ by 5 eV. The sphere's plasmon needs ε₁ near −3.5 and a small ε₂.", "From 1.78 eV to 2.35 eV, ε₁ is negative for one polarisation and positive for another, and that is the widest of several such stretches. But to count as hyperbolic it has to be larger in size than ε₂ in both, and no such range is 0.05 eV wide. Within that stretch it comes nearest at 1.97 eV, where ε is −1.7 + 17i across c and 1.3 + 13i along c."]}, "run_times": {"this_property": ["r²SCAN single point with independent-particle optics (8 atoms, 7×7×7 k-mesh, 160 bands, k·p interpolation between the k-points): 2.1 min on 4 vCPUs (Intel Xeon)."]}}